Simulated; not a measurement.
{"property": "binding energies and charge levels of a defect pair", "host": "germanium", "formula": "Ge", "space_group": "Fd-3m", "defect": "Ga on a site of Ge next to an interstitial O", "symbol": "Ga_Ge–O_i", "method": "The defects' values and the gaps are calculated by DFT, and not measured. The main ones are the hybrid HSE06's, with r²SCAN's beside them where those were obtained. The program is the DFT code, a plane-wave PAW code, at 420 eV, with one mean-value k-point in each supercell. In every functional the cell is held at r²SCAN's lattice, and the host's sites and the distances between them are r²SCAN's. At each charge r²SCAN relaxed many starts in the small cell (sites, bonds made or broken, spins and random moves), and the best of those in the main cell. HSE06 then relaxed the best few at the charges that might be stable, with further starts where a carrier might settle on one atom. In the main cell the lowest states' energies add r²SCAN's change from that k-point to a 2×2×2 mesh. Charged cells have Kumagai and Oba's correction (Phys. Rev. B 89, 195205), by our own code, with the static permittivity. Band edges are the perfect crystal's in the same functional, a hybrid's from a coarse mesh plus r²SCAN's change to a fine one, and they aren't shifted to the measured gap. As a check of the size, r²SCAN's lowest structures were relaxed again in the large cell. There is no spin–orbit coupling, dispersion term or vibrational energy. Each run's spin is collinear and fixed. Open shells with no net spin were tried only on dangling bonds in a covalent crystal, or where some moments had turned over by themselves. Holes on separate anions were mostly tried only with parallel spins, so their net spin is undecided.", "known_error": "Against 60 measured levels of pairs, most of them in Si and none a deep one in an oxide, this method's HSE06 missed by 0.09 eV on average and by at most 0.42, so close levels or spins may be in the wrong order, and 14 of the 60 came out metastable or at or beyond a band's edge. Against 18 measured binding energies HSE06 missed by 0.21 eV on average and by at most 0.74, nearly always binding too strongly. Other functionals' values weren't checked against measurements. Levels in wide-gap oxides and nitrides are probably less sure, since they move with the share of exact exchange. The large cell moved about 95% of r²SCAN's levels and bindings by 0.09 eV or less, though it tends to move a layered host's further. Searching 61 defects again, with three times the random moves, found a lower state in HSE06 for 5 of them, by 0.2 to 0.5 eV, and at 7 of 183 stable charges.", "definitions": "The two parts are nearest neighbours of their kinds of site, and an interstitial lies beside its partner or on an atom beside it. A binding energy is the separate parts' energy less the pair's, so it's positive where they attract. At a fixed charge the parts share it in the cheapest way that their counted states allow, which may leave a hole (h⁺) or an electron (e⁻) to the crystal. At a given Fermi level each has its own stable charge, and electrons come and go at that level. A neutral defect is the lowest of its neutral state and its charged ones with their carriers given to the crystal, at the band's edge or self-trapped. Each charge has the lowest sites, shape and spin that were found for it, so a level may join states on unlike sites. Levels are thermodynamic. Stable charges, structures and unlabelled values are HSE06's. A level at or just beyond an edge is of a localised state, and may lie inside the real gap, above all where HSE06's is too narrow. Another functional's values are for the same charges, from its own valence band, and may lie outside its own gap. They're left out where no such state was obtained in it, or its lowest isn't counted. A state isn't counted if a carrier has over 30% of its weight spread on the far half of the atoms, so shallow, hydrogen-like levels are missing, and such a donor or acceptor shows as charged across the gap. Nor is one in which the host breaks down at an extreme charge, by joining its anions with more holes than the parts bring or by further atoms leaving their sites, though most that have a milder charge's shape do count, as do most pairs with v_O at +2. Such states weren't searched in full. A state's energy is its cell's less the perfect cell's, with its electrons exchanged at the valence band's top and no reservoir for its atoms. Its nearest atoms are in Å from its middle. An atom's moment is the spin in its share of the cell, which can be a neighbour's dangling bond's. A small v is a vacancy.", "notes_with_values_in_HSE06_unless_they_name_another_method": [], "band_gap_eV": {"HSE06": 0.75, "r2SCAN": 0.35}, "binding_energies": {"at_fixed_charge": [{"reaction": "Ga_Ge(-1) + O_i(0) → Ga_Ge–O_i(-1)", "binding_eV": {"HSE06": -0.02, "r2SCAN": -0.02, "r2SCAN_in_the_large_cell": -0.02}}], "by_fermi_level_in_HSE06": [{"fermi_level": "the valence band's top", "reaction": "Ga_Ge(-1) + O_i(0) → Ga_Ge–O_i(-1)", "binding_eV": {"HSE06": -0.02}}, {"fermi_level": "mid-gap", "reaction": "Ga_Ge(-1) + O_i(0) → Ga_Ge–O_i(-1)", "binding_eV": {"HSE06": -0.02}}, {"fermi_level": "the conduction band's bottom", "reaction": "Ga_Ge(-1) + O_i(0) → Ga_Ge–O_i(-1)", "binding_eV": {"HSE06": -0.02}}], "between_neutral_defects_in_HSE06": {"binding_eV": {"HSE06": -0.02}, "with_their_carriers_in_the_crystal": ["Ga_Ge–O_i(-1)", "Ga_Ge(-1)"]}}, "stable_charges_in_HSE06": [-1], "charge_transition_levels": [], "levels_at_or_just_beyond_an_edge_in_HSE06": [{"transition": "(+1/-1)", "above_valence_band_eV": {"HSE06": -0.09, "r2SCAN": -0.29, "r2SCAN_in_the_large_cell": -0.28}, "below_conduction_band_in_HSE06_eV": 0.84}], "parts_alone": {"Ga_Ge": {"stable_charges_in_HSE06": [-1], "charge_transition_levels": []}, "O_i": {"stable_charges_in_HSE06": [0], "charge_transition_levels": []}}, "states": [{"method": "HSE06, with r²SCAN's change to the finer mesh in its energy", "charge": 1, "stable_for_fermi_levels_eV": null, "net_spin_μB": 0, "structure": "One O lies between the sites, with 1 Ga at 1.88 Å and 2 Ge at 1.95 Å. One Ga lies 0.68 Å from a 4-fold site of Ge, with 1 O at 1.88 Å and 4 Ge at 2.37 to 3.05 Å. Those two atoms are 1.88 Å apart.", "energy_eV": {"HSE06": -52.911}, "of_which_Kumagai_Oba_correction_eV": 0.078}, {"method": "HSE06, with r²SCAN's change to the finer mesh in its energy", "charge": -1, "stable_for_fermi_levels_eV": [0.0, 0.75], "net_spin_μB": 0, "structure": "One O lies between the sites, with 2 Ge at 1.76 to 1.78 Å. One Ga lies on a 4-fold site of Ge, with 4 Ge at 2.41 to 2.44 Å. Those two atoms are 3.69 Å apart. Of the host's other atoms, these have drawn apart: Ge–Ge from 2.46 to 3.29 Å.", "energy_eV": {"HSE06": -53.1}, "of_which_Kumagai_Oba_correction_eV": 0.061, "nearest_atoms": ["O 1.25 -0.65 1.19", "Ga -1.25 0.65 -1.19", "Ge 1.89 0.82 1.93", "Ge -0.03 -1.05 0.01", "Ge -2.64 2.03 0.24", "Ge 0.19 2.03 -2.59", "Ge -2.63 -0.80 -2.59", "Ge 3.19 -0.74 3.25", "Ge 1.55 -2.35 -1.29", "Ge -1.33 -2.33 1.61"], "next_state_found": {"method": "HSE06, with r²SCAN's change to the finer mesh in its energy", "higher_by_eV": {"HSE06": 0.11}, "net_spin_μB": 0, "structure": "One Ga lies 0.40 Å from a 4-fold site of Ge, with 1 O at 1.81 Å and 3 Ge at 2.41 Å. One O lies between the sites, with 1 Ge at 1.74 Å and 1 Ga at 1.81 Å. Those two atoms are 1.81 Å apart."}}], "search": {"charges_tried": [-3, -2, -1, 0, 1, 2, 3], "r2SCAN_relaxations_in_the_small_cell": 391, "r2SCAN_relaxations_in_the_main_cell": 25, "HSE06_relaxations": 3}, "host_crystal": {"lattice": "relaxed in r²SCAN", "primitive_cell_Å": ["0.0000 2.8377 -2.8377", "-2.8373 -2.8377 0.0000", "0.0000 2.8377 2.8377"], "atoms_Å": ["Ge -2.1280 0.7094 -2.1283", "Ge -0.7093 2.1283 2.1283"], "static_permittivity_in_r2SCAN_xx_yy_zz": [17.6, 17.6, 17.6], "supercells": {"small": {"atoms": 64, "nearest_image_Å": 11.3}, "main": {"atoms": 216, "nearest_image_Å": 17.0, "matrix": [[3, 6, 3], [3, 0, 3], [3, 0, -3]], "k_point": [0.23, -0.23, -0.25]}, "large": {"atoms": 440, "nearest_image_Å": 23.7}}}, "run_times": ["search of many r²SCAN relaxations, four at a time, in the small cell, 12 runs (64 to 65 atoms): 505 to 2,598 s each on 16 vCPUs (AMD EPYC).", "r²SCAN relaxation, in the main cell: 79 s on 32 vCPUs (AMD EPYC).", "r²SCAN relaxation, in the main cell, 25 runs: 7 to 24 s each on one H100.", "HSE06 band edges, in the primitive cell (2 atoms): 10 s on 32 vCPUs (AMD EPYC).", "r²SCAN band edges, in the primitive cell, 2 runs (2 atoms): 6 to 20 s each on 32 vCPUs (AMD EPYC).", "HSE06 relaxation, in the main cell, 4 runs: 16 to 20 s each on one H100.", "r²SCAN single point, in the main cell on 2×2×2 k-points: 239 s on 32 vCPUs (AMD EPYC).", "r²SCAN single point, in the main cell on 2×2×2 k-points, 10 runs: 11 s each on one H100.", "r²SCAN single point, in the main cell, 3 runs: 5 s each on one H100.", "r²SCAN relaxation, in the large cell, 3 runs: 14 to 20 s each on one H100."]}